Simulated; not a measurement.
{"formula": "C9H21Bi", "space_group": "Pc", "property": "orbital make-up of the electronic states", "method": {"name": "r²SCAN+rVV10, with Löwdin's projections of the states", "program": "our DFT code", "known_error": "In our tests on 61 crystals, our DFT code and VASP agreed within 0.05 eV on a centre and 1 point on a share nine times in ten, but another choice of orbitals often changes a share by 10 to 60% of itself, and typically moves a centre by 0.1 eV, or by 0.3 for an early metal's d and 0.7 for a metal's p."}, "notes": ["Our DFT code projects the states on free atoms' orbitals, made orthogonal by Löwdin's method, and our own script averages over energy, so counts and shares are approximate.", "A shell's centre is the mean energy of the middle 80% of its filled states, over all its element's atoms, and its marks are the means around their 10% and 90% points. Its count includes its share of the bonds, so a formally empty shell has one too.", "Energies are from the valence-band top, and states are counted down to −12 eV, or −17 for C 2p, Bi 6s and Bi 6p. A shell may have gaps between its marks, so its centre is a mean and needn't be a level. Weight in a distant band can pull a mark far out, and the centre too.", "The shares of the highest filled and the lowest empty state are means over any states that are degenerate with them. Those within 0.3 eV can differ, since a flatter band nearby can outweigh that state.", "The rest of the states lies in shells that aren't named, such as most elements' outer s, or in no orbital, as between the atoms.", "These states are calculated without spin–orbit coupling, which would split Bi 6p.", "The remaining notes are on the crystal's structure and ground state.", "Without spin–orbit coupling, the gap in r²SCAN+rVV10 of a compound of Pb, Bi or Po can be far wider than the real one, as it is in PbTe and Bi₂Te₃.", "With spin–orbit coupling a gap in r²SCAN+rVV10 is usually too narrow, so it needn't be nearer the real one than the gap without."], "structure": {"cell": {"a": 7.551, "b": 9.792, "c": 8.753, "beta": 124.12}, "sites": [["C", "2a", 0, 0.0102, 0], ["C", "2a", 0.0067, 0.2135, 0.6417], ["C", "2a", 0.1377, 0.0919, 0.6524], ["C", "2a", 0.1968, 0.4235, 0.4152], ["C", "2a", 0.2449, 0.2799, 0.3831], ["C", "2a", 0.3709, 0.2826, 0.2956], ["C", "2a", 0.5467, 0.3205, 0.8531], ["C", "2a", 0.5899, 0.2674, 0.034], ["C", "2a", 0.7428, 0.3872, 0.8775], ["Bi", "2a", 0.429, 0.1452, 0.6436], ["H", "2a", 0.1062, 0.4258, 0.4778], ["H", "2a", 0.0882, 0.1014, 0.0078], ["H", "2a", 0.1016, 0.2893, 0.7493], ["H", "2a", 0.0953, 0.2235, 0.294], ["H", "2a", 0.1028, 0.4787, 0.2836], ["H", "2a", 0.2119, 0.042, 0.7871], ["H", "2a", 0.2804, 0.3342, 0.1611], ["H", "2a", 0.3439, 0.4818, 0.5043], ["H", "2a", 0.4121, 0.1804, 0.2744], ["H", "2a", 0.4139, 0.393, 0.7909], ["H", "2a", 0.4473, 0.2235, 0.0176], ["H", "2a", 0.5212, 0.3388, 0.3818], ["H", "2a", 0.6468, 0.3494, 0.137], ["H", "2a", 0.7145, 0.4228, 0.7471], ["H", "2a", 0.7135, 0.1883, 0.094], ["H", "2a", 0.7935, 0.4761, 0.9697], ["H", "2a", 0.8785, 0.3167, 0.9394], ["H", "2a", 0.865, 0.0434, 0.0057], ["H", "2a", 0.9296, 0.2643, 0.5077], ["H", "2a", 0.8778, 0.1799, 0.6562], ["H", "2a", 0.9302, 0.0352, 0.3633]], "relaxed_in": "r²SCAN+rVV10", "starting_structure": "a measured one from the Crystallography Open Database"}, "values": {"filled_shells": {"C 2p": {"electrons_per_atom": 3.3, "centre_eV": -4.8, "lower_mark_eV": -8.8, "upper_mark_eV": -2.1}, "Bi 6s": {"electrons_per_atom": 1.7, "centre_eV": -8.76, "lower_mark_eV": -11.2, "upper_mark_eV": -3.6}, "Bi 6p": {"electrons_per_atom": 2.7, "centre_eV": -1.06, "lower_mark_eV": -7.1, "upper_mark_eV": -0.1}, "H 1s": {"electrons_per_atom": 0.7, "centre_eV": -4.87, "lower_mark_eV": -8.7, "upper_mark_eV": -2.5}}, "shares_within_0.3_eV_of_the_valence_band_top_percent": {"Bi 6p": 49, "C 2p": 33, "H 1s": 10, "Bi 6s": 6, "the rest": 2}, "shares_within_0.3_eV_of_the_conduction_band_bottom_percent": {"Bi 6p": 42, "C 2p": 20, "H 1s": 12, "the rest": 26}, "shares_of_the_highest_filled_state_percent": {"Bi 6p": 49, "C 2p": 33, "H 1s": 10, "Bi 6s": 6, "the rest": 2}, "shares_of_the_lowest_empty_state_percent": {"Bi 6p": 43, "C 2p": 17, "H 1s": 14, "the rest": 25}}, "ground_state": {"method": "r²SCAN+rVV10", "program": "our DFT code", "energy_above_hull_meV_per_atom": 105, "magnetic_order": "none"}, "notes_on_the_results": {"notes": ["The remaining notes are on the crystal's structure and ground state.", "Its volume ends 6% smaller than in the measured structure from which it began. The calculation leaves out thermal and zero-point expansion."]}, "run_times": {"this_property": ["Our DFT code, r²SCAN+rVV10 single point with density of states (62 atoms, 48 k-points, 384-point k-mesh for the density of states): 2.3 min on 16 vCPUs (AMD EPYC)."]}}